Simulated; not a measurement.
{"formula": "YCuAuGe2", "space_group": "I-4m2", "property": "electric field gradients and quadrupole couplings", "method": {"name": "r²SCAN", "program": "dft", "known_error": "These runs use's own PAW data, which differ from the ground state's."}, "notes": ["The gradients are for atoms at rest. Vzz is the tensor's principal value of largest size. A coupling is the size of eQVzz/h, for the isotope's tabulated quadrupole moment Q (Stone, IAEA, INDC(NDS)-0833, 2021).", "Spin–orbit coupling is left out, which can move the gradients at and beside Au. In our tests it moved some heavy elements' by next to nothing, and Bi's in Bi₂Se₃ by over half."], "caution": "Some of these results are doubtful; see the notes after them.", "structure": {"cell": {"a": 4.145, "c": 10.59}, "sites": [["Y", "2a", 0, 0, 0], ["Cu", "2c", 0, 0.5, 0.25], ["Au", "2d", 0, 0.5, 0.75], ["Ge", "4e", 0, 0, 0.3862]], "relaxed_in": "r²SCAN", "starting_structure": "a calculated one from the Alexandria database"}, "values": {"sites": {"Y": {"Vzz_1e21_V_per_m2": 0.96, "asymmetry": 0.0}, "Cu": {"Vzz_1e21_V_per_m2": -0.79, "asymmetry": 0.0, "isotope": "63Cu", "quadrupole_coupling_size_MHz": 4.19, "highest_NQR_line_MHz": 2.1}, "Au": {"Vzz_1e21_V_per_m2": -7.09, "asymmetry": 0.0, "Vzz_axis": "along c", "isotope": "197Au", "quadrupole_coupling_size_MHz": 93.8, "highest_NQR_line_MHz": 46.9}, "Ge": {"Vzz_1e21_V_per_m2": 4.42, "asymmetry": 0.75, "isotope": "73Ge", "quadrupole_coupling_size_MHz": 21.0, "highest_NQR_line_MHz": 3.33}}}, "ground_state": {"method": "r²SCAN", "program": "dft", "energy_above_hull_meV_per_atom": 50, "magnetic_order": "none"}, "notes_on_the_results": {"notes": ["By Löwdin's projections in the DFT code, Au's d orbitals hold 9.59 electrons, and dxy + dx²−y² − (dxz + dyz)/2 − dz² is +0.04, with z along the axis of Vzz. These counts move charge from anions to cations, so they compare only between sites with like neighbours, and to about 0.03 electron. A positive imbalance makes Vzz more positive, but uneven p orbitals, which aren't counted, often outweigh it.", "The gradient at Au is less sure than the known error says. Those of linear gold(I) were 11 to 38% too small, and those of square-planar gold(III) up to 1.9 mm/s off, most of all where the measured one is near zero.", "At Y, Cu and Ge, a coarser mesh of k-points may change the gradient by up to a quarter, or by 0.04 × 10²¹ V/m² where it is small."]}, "run_times": {"this_property": ["r²SCAN single point with electric field gradients (5 atoms, 4,608 k-points): 82 s on 4 vCPUs (Intel Xeon).", "r²SCAN single point with electric field gradients on a coarser k-mesh as a check (5 atoms, 2,025 k-points): 42 s on 4 vCPUs (Intel Xeon).", "r²SCAN single point (5 atoms, 972 k-points): 21 s on 4 vCPUs (AMD EPYC).", "Together these used 9.7 vCPU-minutes."]}}